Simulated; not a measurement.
{"material": "amorphous Al₃₂Zr₂₉Hf₂₇Ti₁₂ oxide", "family": "amorphous high-κ oxides", "design": {"base": "Al", "second": "Hf", "second_percent": 27, "third": "Zr", "third_percent": 29, "fourth": "Ti", "fourth_percent": 12, "nitrogen": 0}, "nominal_atomic_percent": {"Al": 11.27, "Hf": 9.51, "O": 64.79, "Ti": 4.23, "Zr": 10.21}, "method": "The learned potential PET-MAD-S 1.6 cooled 6 melts of about 99 atoms (starting temperature 4000 to 4500 K) at 88 to 98 K/ps, with its pressure corrected to DFT's, to 45% of their starting temperature, and then to 300 K in a few ps. r²SCAN+rVV10 then relaxed each glass's atoms and volume at 0 K. Springs kept the hot anions from pairing. So fast a quench leaves more disorder than a real glass has, and the composition may really crystallise or unmix. VASP then calculated the cells in r²SCAN+rVV10 at one k-point, without spin. A cell counts as relaxed if no force is over 0.15 eV/Å. A learned potential proposes how the ions follow a strain or a field, and directions in which it slides are pinned. That can leave one cell's modulus a fifth too high. The moduli are Voigt's averages, an upper bound. Neighbours are counted within 1.32 times the cation's usual distance to its three nearest anions, and their means are over the cations. The mean bond length averages each kind of bond's median. The formation energy is from the elements' crystals and molecules, whose runs had their own cutoff and k-meshes, with no correction. The electrons' responses are plain r²SCAN's. The spectrum is of independent electrons on a finer mesh, with the empty bands raised by HSE06's shift. Tauc's line is fitted where α is 30,000 to 200,000 per cm, and no gap is given where it ends well below the cells' lowest transitions. The index is at 633 nm, from ε∞ in a finite field, with that spectrum's dispersion.", "check_against_measurements": {"summary": "Against measurements on dense films and bulk glasses of oxides and oxynitrides, this method's mean error, and its root-mean-square error in a change, were: density 1% low and 5% (45 cases); Young's modulus 18% low and 21% (29 cases); index 1% high and 3% (34 cases); dielectric constant κ 3% low and 37% (76 cases); Tauc gap 13% low and 23% (31 cases, and 1 with no value). Over amorphous materials of all sorts, they were 1% high and 2% for 50 bond lengths, and 1% high and 13% for 53 coordination numbers. No formation energy or thermal conductivity was compared.", "properties": {"density": {"bar": "met", "least_change_taken_as_resolved": "12%"}, "Young's modulus": {"bar": "missed, with an error in a change of 21% (23% among films), against a bar of 11% and 64% for predicting no change", "least_change_taken_as_resolved": "26%"}, "refractive index": {"bar": "missed, with an error in a change of 4.1% among films, against a bar of 3.5% and 19% for predicting no change", "least_change_taken_as_resolved": "7%"}, "dielectric constant κ": {"bar": "missed, with an error in a change of 37% (45% among films), against a bar of 15% and 90% for predicting no change", "least_change_taken_as_resolved": "57%"}, "Tauc gap": {"bar": "missed, with an error in a change of 23%, against a bar of 9% and 39% for predicting no change", "least_change_taken_as_resolved": "26%"}, "mean bond length": {"bar": "missed, with an error in a change of 2.7% among films, against a bar of 2% and 22% for predicting no change", "least_change_taken_as_resolved": "4%"}, "mean coordination number": {"bar": "missed, with an error in a change of 13% (15% among films), against a bar of 10% and 69% for predicting no change", "least_change_taken_as_resolved": "17%"}}}, "density_g_per_cm3": {"mean": 5.92, "standard_error": 0.091, "cells": 6}, "youngs_modulus_gpa": {"mean": 150.578, "standard_error": 5.85, "cells": 6}, "refractive_index": {"mean": 2.055, "standard_error": 0.021, "cells": 4}, "static_dielectric_constant": {"mean": 17.699, "standard_error": 1.507, "cells": 4}, "tauc_gap_ev": {"mean": 4.305, "standard_error": 0.169, "cells": 4}, "mean_coordination": {"mean": 5.786, "standard_error": 0.07, "cells": 6}, "mean_bond_length_angstrom": {"mean": 2.021, "standard_error": 0.003, "cells": 6}, "formation_energy_ev_per_atom": {"mean": -3.497, "standard_error": 0.003, "cells": 6}, "reuss_lower_bound_on_youngs_modulus_gpa": 142.128, "neighbours": {"Al": {"O": {"number": 4.721, "median_distance_angstrom": 1.819}}, "Hf": {"O": {"number": 6.5, "median_distance_angstrom": 2.121}}, "O": {"Al": {"number": 0.832, "median_distance_angstrom": 1.819}, "Hf": {"number": 0.943, "median_distance_angstrom": 2.121}, "Ti": {"number": 0.363, "median_distance_angstrom": 1.942}, "Zr": {"number": 1.01, "median_distance_angstrom": 2.122}}, "Ti": {"O": {"number": 5.6, "median_distance_angstrom": 1.942}}, "Zr": {"O": {"number": 6.393, "median_distance_angstrom": 2.122}}}, "spectrum": {"note": "Near and below the gap it includes the defect states that so fast a quench leaves.", "photon_energy_ev": [3.3, 3.8, 4.3, 4.8, 5.3, 5.8, 6.3, 6.8, 7.3], "epsilon_2": [0.0, 0.001, 0.025, 0.17, 0.686, 1.313, 1.86, 2.553, 3.478]}, "notes_on_the_results": {"remarks": ["HSE06's highest filled and lowest empty levels at Γ, which may be a defect's, lie 3.80, 4.67, 4.52, 4.32 eV apart in the cells. It puts the six levels on each side of the gap 1.27 eV further apart, on average, than r²SCAN does.", "Tauc's line is fitted to the cells' mean r²SCAN spectrum of independent electrons, raised by that much, where α is 30,000 to 200,000 cm⁻¹. α first reaches 10,000 cm⁻¹ at 4.65 eV and 100,000 cm⁻¹ at 5.45 eV.", "The cells' own indices are 2.056, 2.039, 2.014, 2.111, and those cells' mean density is 5.924 g/cm³."]}, "run_times": ["melt and quench on the learned potential PET-MAD-S 1.6 (with VASP's single points, to correct its pressure), 6 runs (97 to 102 atoms): 4,046 to 10,409 s each on 4 vCPUs (AMD EPYC, Intel Xeon).", "r²SCAN+rVV10 relaxation in VASP, 6 runs (97 to 102 atoms): 476 to 1,101 s each on 16 vCPUs (AMD EPYC).", "r²SCAN response to a field in VASP, 4 runs (97 to 102 atoms): 1,205 to 2,004 s each on 16 vCPUs (AMD EPYC, Intel Xeon).", "r²SCAN+rVV10 force constants in VASP, 4 runs (97 to 102 atoms): 676 to 791 s each on 16 vCPUs (AMD EPYC, Intel Xeon).", "r²SCAN+rVV10 elastic constants in VASP, 6 runs (97 to 102 atoms): 1,057 to 2,241 s each on 16 vCPUs (AMD EPYC, Intel Xeon).", "HSE06 levels in VASP, 4 runs (97 to 102 atoms): 208 to 320 s each on 16 vCPUs (AMD EPYC).", "r²SCAN optical spectrum in VASP, 4 runs (97 to 102 atoms): 683 to 1,201 s each on 16 vCPUs (AMD EPYC, Intel Xeon)."]}